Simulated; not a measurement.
{"formula": "Cs2MgCdBr6", "space_group": "R-3m", "property": "orbital make-up of the electronic states", "method": {"name": "r²SCAN+rVV10, with Löwdin's projections of the states", "program": "our DFT code", "known_error": "In our tests on 61 crystals, our DFT code and VASP agreed within 0.05 eV on a centre and 1 point on a share nine times in ten, but another choice of orbitals often changes a share by 10 to 60% of itself, and typically moves a centre by 0.1 eV, or by 0.3 for an early metal's d and 0.7 for a metal's p."}, "notes": ["Our DFT code projects the states on free atoms' orbitals, made orthogonal by Löwdin's method, and our own script averages over energy, so counts and shares are approximate.", "A shell's centre is the mean energy of the middle 80% of its filled states, over all its element's atoms, and its marks are the means around their 10% and 90% points. Its count includes its share of the bonds, so a formally empty shell has one too.", "In our tests against measurement (in arXiv:1505.05245 and arXiv:2007.11150), r²SCAN put the d states of Zn and Cd 1.6 to 3.2 eV too high.", "Energies are from the valence-band top, and states are counted down to −17 eV. A shell may have gaps between its marks, so its centre is a mean and needn't be a level. Weight in a distant band can pull a mark far out, and the centre too.", "The shares of the highest filled and the lowest empty state are means over any states that are degenerate with them. Those within 0.3 eV can differ, since a flatter band nearby can outweigh that state.", "The empty d shell of Cs isn't projected on, so the other atoms' shares take in part of that weight.", "These states are calculated without spin–orbit coupling, which would split Br 4p and Cs 5p.", "The remaining notes are on the crystal's structure and ground state.", "The gap of a halide in r²SCAN+rVV10 is typically 25 to 35% too narrow, by our tests."], "caution": "Some of these results are doubtful; see the notes after them.", "values": {"filled_shells": {"Cs 5p": {"electrons_per_atom": 6.0, "centre_eV": -6.53, "lower_mark_eV": -6.6, "upper_mark_eV": -6.5}, "Cd 4d": {"electrons_per_atom": 10.0, "centre_eV": -7.21, "lower_mark_eV": -7.3, "upper_mark_eV": -7.1}, "Br 4p": {"electrons_per_atom": 5.7, "centre_eV": -1.24, "lower_mark_eV": -2.9, "upper_mark_eV": -0.3}}, "shares_within_0.3_eV_of_the_valence_band_top_percent": {"Br 4p": 98, "Cd 4d": 1, "the rest": 1}, "shares_within_0.3_eV_of_the_conduction_band_bottom_percent": {"Br 4p": 15, "the rest": 85}, "shares_of_the_highest_filled_state_percent": {"Br 4p": 100}, "shares_of_the_lowest_empty_state_percent": {"Br 4p": 12, "the rest": 88}}, "structure": {"cell": {"a": 7.65, "c": 38.411}, "sites": [["Cs", "6c", 0, 0, 0.1245], ["Cs", "6c", 0, 0, 0.2911], ["Mg", "3a", 0, 0, 0], ["Mg", "3b", 0, 0, 0.5], ["Cd", "6c", 0, 0, 0.4139], ["Br", "18h", 0.1634, 0.8366, 0.4588], ["Br", "18h", 0.163, 0.837, 0.0401]], "relaxed_in": "r²SCAN+rVV10", "starting_structure": "a calculated one from the Alexandria database"}, "ground_state": {"method": "r²SCAN+rVV10", "program": "our DFT code", "energy_above_hull_meV_per_atom": 12, "magnetic_order": "none"}, "notes_on_the_results": {"notes": ["The highest energy at which Cs 5p holds most of the states is −6.44 eV, and the next band begins 1.90 eV above that.", "The rest of the states lies in shells that aren't named, such as most elements' outer s, or in no orbital, as between the atoms. At the conduction-band bottom it is so large that the named shells are a poor description. Most metals' empty p shells aren't projected on, so their neighbours' counts and shares take in part of that weight."]}, "run_times": {"this_property": ["Our DFT code, r²SCAN+rVV10 single point with density of states (20 atoms, 4×4×4 k-mesh, 9×9×9 k-mesh for the density of states): 77 s on 16 vCPUs (Intel Xeon)."]}}